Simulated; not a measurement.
{"formula": "Y3Si3O10F", "space_group": "P2_1/c", "property": "band gap", "method": {"name": "HSE06, without phonons or spin–orbit coupling, but for the values that name the coupling", "program": "dft"}, "notes": ["Coordinates of k are in the reciprocal axes of the conventional cell."], "values": {"band_gap_eV": 7.05, "gap_type": "indirect, but nearly direct", "valence_top_at": "zone-boundary point k = (0.5, 0, 0)", "conduction_bottom_at": "Γ", "least_direct_gap_eV": 7.07, "least_direct_gap_at": "Γ", "band_gap_with_spin_orbit_eV": 7.05}, "structure": {"cell": {"a": 7.331, "b": 11.161, "c": 11.934, "beta": 120.31}, "sites": [["Y", "4e", 0.0942, 0.2293, 0.1887], ["Y", "4e", 0.2444, 0.0318, 0.9817], ["Y", "4e", 0.3051, 0.098, 0.5039], ["Si", "4e", 0.2143, 0.5378, 0.2083], ["Si", "4e", 0.2165, 0.5862, 0.7407], ["Si", "4e", 0.3781, 0.7452, 0.1112], ["O", "4e", 0.0064, 0.6045, 0.1924], ["O", "4e", 0.011, 0.144, 0.8032], ["O", "4e", 0.1513, 0.0246, 0.1379], ["O", "4e", 0.1546, 0.0885, 0.6295], ["O", "4e", 0.2139, 0.6807, 0.4835], ["O", "4e", 0.3035, 0.6093, 0.1234], ["O", "4e", 0.3501, 0.55, 0.8918], ["O", "4e", 0.3875, 0.6772, 0.7317], ["O", "4e", 0.3957, 0.5218, 0.361], ["O", "4e", 0.3965, 0.2274, 0.3798], ["F", "4e", 0.2554, 0.2153, 0.0602]], "relaxed_in": "r²SCAN", "starting_structure": "a measured one from the Crystallography Open Database"}, "ground_state": {"method": "r²SCAN", "program": "dft", "energy_above_hull_meV_per_atom": 0, "band_gap_eV": 5.94, "magnetic_order": "none"}, "notes_on_the_results": {"notes": ["Spin–orbit coupling doesn't change the gap in r²SCAN on this structure, and so is taken not to change HSE06's."], "on_the_method": {"known_error": "In our tests on 19 crystals other than halides to which it gave over 6 eV, HSE06 missed the measured gap, mostly an edge of absorption, by 0.65 eV on average, and was usually too narrow."}}, "run_times": {"this_property": ["HSE06 single point with band energies (68 atoms, 8 k-points, bands at 4 k-points): 60 s on 32 vCPUs (AMD EPYC).", "r²SCAN+SOC single point with band energies (68 atoms, 12 k-points, with a search for the band edges over many further k-points): 96 s on 16 vCPUs (AMD EPYC).", "Together these used 58 vCPU-minutes.", "Of these, the runs added for a study of the band edges with spin–orbit coupling (methods run: r²SCAN+SOC) used 26 vCPU-minutes.", "A calculation may also rest on runs that weren't added for it."]}}